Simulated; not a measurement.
{"formula": "SrUO4", "space_group": "R-3m", "property": "Seebeck coefficient against doping and temperature", "of": {"carriers": "holes"}, "method": {"name": "Boltzmann equation at a constant relaxation time, on HSE06's bands with spin–orbit coupling", "program": "The DFT code and BoltzTraP2 26.3.1", "known_error": "In our only tests with gaps over 1 eV in r²SCAN, on three oxides and TiCoSb, whose gaps reach 2.2 eV, it fell short of all 14 measured coefficients, typically by a third. Our tests had bands that were fitted to HSE06's levels at fewer k-points."}, "notes": ["Each mass is that of one parabolic band with as many holes and the same conductivity or Seebeck coefficient.", "The values without an axis are for grains of all orientations side by side.", "While one sign of carrier conducts, the coefficient depends on how the relaxation time changes with energy, and not on its length. The second set of values has scattering in proportion to the density of states, which in doped crystals missed measurements by more, nearly always falling short, and sometimes had the wrong sign.", "Doping only moves the Fermi level in the static crystal's bands, which is crude at 10²¹ per cm³. Phonon drag and polarons are left out, and whether the crystal can be so doped or so heated isn't calculated.", "The remaining notes are on the crystal's structure and ground state.", "Where empty 5f levels set the gap, that in r²SCAN can be far narrower than a hybrid functional's, and we haven't tested it against measurement.", "With spin–orbit coupling a gap in r²SCAN is usually too narrow, so it needn't be nearer the real one than the gap without."], "caution": "Some of these results are doubtful; see the notes after them.", "values": {"net_doping_per_cm3": [1e+18, 1e+19, 1e+20, 1e+21], "seebeck_coefficient_microvolt_per_K": {"300 K": [754, 555, 358, 166], "600 K": [810, 612, 414, 215], "900 K": [842, 643, 445, 246]}, "seebeck_coefficient_with_scattering_by_density_of_states_microvolt_per_K": {"300 K": [722, 524, 328, 153], "600 K": [814, 615, 417, 225], "900 K": [845, 646, 448, 250]}, "seebeck_coefficient_by_axis_microvolt_per_K": {"a": {"300 K": [758, 560, 362, 170], "600 K": [814, 616, 417, 218], "900 K": [844, 646, 447, 248]}, "c": {"300 K": [714, 516, 317, 119], "600 K": [763, 565, 366, 166], "900 K": [796, 598, 400, 201]}}, "conductivity_over_relaxation_time_1e18_per_ohm_m_s": {"300 K": [0.011, 0.11, 1.1, 9.9], "600 K": [0.0086, 0.086, 0.85, 8.1], "900 K": [0.0074, 0.074, 0.74, 7.1]}, "conductivity_over_relaxation_time_by_axis_1e18_per_ohm_m_s": {"a": {"300 K": [0.015, 0.15, 1.5, 14], "600 K": [0.012, 0.12, 1.2, 11], "900 K": [0.011, 0.11, 1.0, 10]}, "c": {"300 K": [0.0032, 0.032, 0.31, 2.5], "600 K": [0.0018, 0.018, 0.17, 1.5], "900 K": [0.0012, 0.012, 0.12, 1.1]}}, "fermi_level_below_the_valence_band_top_eV": {"300 K": [-0.17, -0.11, -0.05, 0.02], "600 K": [-0.39, -0.27, -0.15, -0.02], "900 K": [-0.62, -0.44, -0.26, -0.07]}, "conductivity_mass_in_electron_masses": {"300 K": [2.6, 2.6, 2.6, 2.9], "600 K": [3.3, 3.3, 3.3, 3.5], "900 K": [3.8, 3.8, 3.8, 4.0]}, "seebeck_mass_in_electron_masses": {"300 K": [7.5, 7.5, 7.5, 7.1], "600 K": [5.8, 5.8, 5.8, 5.5], "900 K": [4.9, 4.9, 4.9, 4.7]}, "highest_power_factor_over_relaxation_time_1e10_W_per_m_K2_s": {"300 K": 27, "600 K": 38, "900 K": 43}, "doping_at_that_power_factor_per_cm3": {"300 K": 9e+20, "600 K": 1e+21, "900 K": 1e+21}, "seebeck_coefficient_at_that_power_factor_microvolt_per_K": {"300 K": 175, "600 K": 215, "900 K": 246}, "gap_of_these_bands_eV": 3.37}, "structure": {"cell": {"a": 3.921, "c": 18.556}, "sites": [["Sr", "3a", 0, 0, 0], ["U", "3b", 0, 0, 0.5], ["O", "6c", 0, 0, 0.1402], ["O", "6c", 0, 0, 0.3938]], "relaxed_in": "r²SCAN", "starting_structure": "a calculated one from the Materials Project"}, "ground_state": {"method": "r²SCAN", "program": "dft", "energy_above_hull_meV_per_atom": 0, "magnetic_order": "none"}, "notes_on_the_results": {"notes": ["HSE06's levels were calculated at every k-point. A rough fit to them, from r²SCAN's bands, served only to choose the first of those k-points.", "The bands have a gap of 3.37 eV, against a gap of 2.14 eV in r²SCAN with spin–orbit coupling. HSE06 places f bands only roughly, so these results would be unreliable if the narrow f bands of U lay near a band edge, which this calculation doesn't tell.", "Within 0.3 eV of their top, the valence bands have maxima at a point near k = (0.19, 0, 0.92) (6 valleys). Here k is in the reciprocal axes of the conventional cell. Valleys with a barrier of under 15 meV between them count as one. Where two bands cross, the interpolation can make the crossing look like a valley.", "The sums count the calculated bands' states within 1.2 eV of the band edges, with BoltzTraP2's limit on the Fermi function's argument (fd._FD_XMAX) set to 60. For the second set, our script finds the mean squared velocity at each energy in bins of 0.005 meV, on up to eight randomly shifted k-meshes.", "BoltzTraP2 interpolated the bands from 159 k-points that symmetry leaves distinct, and misses further points near the edges by about 1 meV. As a check, the sums were repeated with those further points in the interpolation, with other random shifts. That changes the given tables of Seebeck coefficients and conductivities by 1% or less, with a coefficient's size taken as at least 86 μV/K and at most 500.", "The highest power factor is sought among the dopings of 10¹⁷ to 10²¹ per cm³ that give the coefficient the carriers' own sign, and leave the Fermi level within 0.5 eV of the gap. At 600 and 900 K it is still rising at one of those limits."]}, "run_times": {"this_property": ["r²SCAN+SOC single point with band energies, 3 runs (6 atoms, 108 k-points): from 9 s (bands at 10 k-points) to 18 s (bands at 37 k-points) on 4 vCPUs (Intel Xeon), summing to 41 s.", "r²SCAN+SOC single point with band energies (6 atoms, 108 k-points, bands at 127 k-points): 12 s on 16 vCPUs (AMD EPYC).", "Gaussian-process model of a hybrid's correction to the bands, 4 runs: 1 s each on 4 vCPUs (AMD EPYC), summing to 4 s.", "HSE06+SOC single point with band energies, 4 runs (6 atoms, 64 k-points, light settings): from 3.1 min (bands at 20 k-points) to 24 min (bands at 222 k-points) on 16 vCPUs, summing to 38 min.", "BoltzTraP2, band interpolation and Boltzmann transport, 2 runs (6 atoms, 8 bands): 23 s (199 irreducible k-points) and 28 s (159 irreducible k-points) on 4 vCPUs (AMD EPYC).", "BoltzTraP2, band interpolation and search for valleys (6 atoms, 8 bands, 159 irreducible k-points): 4 s on 4 vCPUs (AMD EPYC).", "Together these used 10 vCPU-hours."]}}